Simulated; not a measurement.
{"formula": "Cd5ZnBr12", "space_group": "C2/m", "property": "electric field gradients and quadrupole couplings", "method": {"name": "r²SCAN+rVV10", "program": "dft", "known_error": "In our tests on 74 crystals, 83 quadrupole couplings of various elements lay typically 10% from the measured ones, and within 25% four times in five, though small ones can be far off."}, "notes": ["The gradients are for atoms at rest. Vzz is the tensor's principal value of largest size. A coupling is the size of eQVzz/h, for the isotope's tabulated quadrupole moment Q (Stone, IAEA, INDC(NDS)-0833, 2021). A site's number counts its element's sites in the structure's order.", "The remaining notes are on the crystal's structure and ground state.", "The gap of a halide in r²SCAN+rVV10 is typically 25 to 35% too narrow, by our tests."], "structure": {"cell": {"a": 6.823, "b": 11.818, "c": 12.752, "beta": 100.27}, "sites": [["Cd", "2a", 0, 0, 0], ["Cd", "4g", 0, 0.3329, 0], ["Cd", "4h", 0, 0.1667, 0.5], ["Zn", "2d", 0, 0.5, 0.5], ["Br", "4i", 0.2235, 0, 0.6208], ["Br", "4i", 0.3749, 0, 0.1256], ["Br", "8j", 0.1986, 0.3416, 0.6207], ["Br", "8j", 0.1243, 0.1668, 0.8731]], "relaxed_in": "r²SCAN+rVV10", "starting_structure": "a calculated one from the Alexandria database"}, "values": {"sites": {"Cd1": {"Vzz_1e21_V_per_m2": -0.48, "asymmetry": 0.43}, "Cd2": {"Vzz_1e21_V_per_m2": 0.29, "asymmetry": 0.61}, "Cd3": {"Vzz_1e21_V_per_m2": 1.51, "asymmetry": 0.01}, "Zn": {"Vzz_1e21_V_per_m2": 0.177, "asymmetry": 0.02, "isotope": "67Zn", "quadrupole_coupling_size_MHz": 0.523, "highest_NQR_line_MHz": 0.157}, "Br1": {"Vzz_1e21_V_per_m2": -5.96, "asymmetry": 0.66, "Vzz_axis": "at 58° to its shortest bond (to Zn)", "isotope": "79Br", "quadrupole_coupling_size_MHz": 44.5, "highest_NQR_line_MHz": 23.8}, "Br2": {"Vzz_1e21_V_per_m2": -3.08, "asymmetry": 0.02, "Vzz_axis": "at 58° to its shortest bond (to Cd)", "isotope": "79Br", "quadrupole_coupling_size_MHz": 23.0, "highest_NQR_line_MHz": 11.5}, "Br3": {"Vzz_1e21_V_per_m2": -5.99, "asymmetry": 0.65, "Vzz_axis": "at 58° to its shortest bond (to Zn)", "isotope": "79Br", "quadrupole_coupling_size_MHz": 44.7, "highest_NQR_line_MHz": 23.9}, "Br4": {"Vzz_1e21_V_per_m2": -2.39, "asymmetry": 0.03, "Vzz_axis": "at 59° to its shortest bond (to Cd)", "isotope": "79Br", "quadrupole_coupling_size_MHz": 17.8, "highest_NQR_line_MHz": 8.92}}}, "ground_state": {"method": "r²SCAN+rVV10", "program": "dft", "energy_above_hull_meV_per_atom": 11, "magnetic_order": "none"}, "notes_on_the_results": {"notes": ["By Löwdin's projections, Br1's p orbital along the axis of Vzz holds 1.89 electrons, and the two across it 1.85 each on average; Br2's p orbital along the axis of Vzz holds 1.88 electrons, and the two across it 1.86 each on average; Br3's p orbital along the axis of Vzz holds 1.89 electrons, and the two across it 1.85 each on average. These counts move charge from anions to cations, so they compare only between sites with like neighbours, and to about 0.03 electron. In our tests an imbalance of under 0.2 electron followed the gradient poorly."]}, "run_times": {"this_property": ["r²SCAN+rVV10 single point with electric field gradients (18 atoms, 105 k-points): 25 s on 16 vCPUs (Intel Xeon).", "r²SCAN+rVV10 single point (18 atoms, 105 k-points): 28 s on 16 vCPUs (Intel Xeon).", "Together these used 14 vCPU-minutes."]}}